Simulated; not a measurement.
{"property": "hyperfine couplings of a paramagnetic defect, as ESR and ENDOR would see them", "host": "rock-salt MgO", "formula": "MgO", "defect": "Ti on a site of Mg next to a vacancy of Mg", "symbol": "Ti_Mg–v_Mg", "charge": 1, "spin_S": "1/2", "method": "Every coupling is calculated by DFT, and not measured, in the plane-wave PAW program VASP 6.6.1 (a patched build), with the tensors as in Szász, Hornos, Marsman and Gali (Phys. Rev. B 88, 075202). Each is under its method's name: the screened hybrid HSE06; DD-PBE0, an unscreened hybrid with a share of 1/ε∞ = 0.333 of exact exchange (with ε∞ from r²SCAN in our DFT code); the meta-GGA r²SCAN; or the GGA PBEsol. With less exact exchange a trapped carrier tends to spread further. The cell has 160 sites, on r²SCAN's lattice from our DFT code, with the Γ point alone, a cutoff of 405 eV and the PAW files Mg_pv, O and Ti_sv. The starting structure and the spin came from an earlier search over sites, shapes and spins, in r²SCAN and HSE06 in our DFT code. HSE06 relaxed it at that spin, aiming at forces under 0.05 eV/Å. Each method was then made self-consistent at that one structure and spin, from HSE06's orbitals. The contact term includes VASP's perturbative term for the core's polarisation at O and Ti, which VASP finds with a GGA's potential in every method. It leaves out the frozen core's polarisation at Mg. The calculation is scalar-relativistic, with no spin–orbit coupling, and so has no g shift and no orbital term. It has no vibrations either. Nuclear spins, moments and abundances are from EasySpin's table, after Stone (IAEA INDC(NDS)-0658 and 0650).", "lab_check": "For nuclei other than transition-metal guests' own, the method passed its check against 73 measured couplings of 45 centres: HSE06's median error in a coupling's size was 7%, with 65 within 30%. DD-PBE0's was 7%, r²SCAN's 10% and PBEsol's 19%. HSE06's median error in 16 measured quadrupole couplings' sizes was 8%, and 58 of 71 centres had the point group of their source's model. Signs weren't checked, and many of the measured values were read from abstracts or from others' tables. Another 8 measured centres have no finished calculation.", "known_error": "In tests in HSE06 on a few centres, the largest coupling of the atom with the most spin changed by up to 7% in a cell twice as large (5 centres, in SiC, AlN, Si₃N₄ and HfO₂), by up to 3% with a higher cutoff and finer grids (9 centres), and by under 1% when relaxed further (10). In the first two of those tests, weaker couplings changed by up to 11% and 6%. All of those were at the Γ point. For five more centres in smaller cells of InGaZnO₄, In₂O₃ and ZnO, three of them at a mean-value point, the higher cutoff and finer grids changed none by over 4%. In narrower gaps the spin reaches further, and the errors are larger: for Se⁺ in Si, in PBEsol, 512 sites on a mesh changed the nearest Si's coupling by about 20%, and a weaker one by over a factor of two. Each PAW file was tested on a few small radicals or free ions, against all-electron X2C in PySCF in the same functional, with the coupling's operator by our own code. Each isotope below has VASP's error in a for the worst test with s-like spin, and for the worst with pure p or d spin, whose a comes from polarisation alone, where there was such a test. Those errors are percentages of the all-electron HSE06 value, and a positive one lies on the side away from zero. With p or d spin, much of r²SCAN's and PBEsol's difference from HSE06 in a is this error in the core's treatment, so b and the atoms' spins compare the functionals more fairly. The field gradients weren't tested in that way. Quadrupole couplings of B, Zn, Ga, Ge and In may be somewhat off. Searching 61 defects again, with three times the random moves, found a lower state at 7 of their 183 stable charges (4%).", "definitions": "Couplings are for H = S·A·I, with the state's whole spin S, and include the sign of the isotope's magnetic moment. The isotropic part a is the contact term. The axial part b is half of the dipolar principal value of largest size, so an axial tensor has a + 2b along its axis and a − b across it. At g = 2, 28.0 MHz splits a line by 1 mT. Vzz is the electric field gradient's principal value of largest size, and η is |Vxx − Vyy|/|Vzz|. In the methods other than HSE06, b and Vzz are from the principal values whose axes lie nearest to HSE06's. An atom's spin is the net spin, in electrons, of all the space that is nearer to it than to any other atom, so a vacancy's is shared among its neighbours. The parts by angular momentum are those within its PAW sphere, which misses much of a diffuse orbital and can take in some of a neighbour's. Places are in Å from the defect's middle. They and the axes are in the Cartesian frame of the primitive cell below. A small v is a vacancy.", "notes": ["DD-PBE0 gathers the spin more tightly, and has a force of 0.2 eV/Å at this structure. In a host that screens so weakly HSE06 can still spread a hole too far."], "structure_in_HSE06": {"in_words": "One Ti lies on a 6-fold site of Mg, with 6 O at 1.87 to 2.11 Å. A 6-fold site of Mg is empty, 2.85 Å from the Ti.", "atoms_as_element_x_y_z_spin": ["Ti 0.00 1.01 -1.01 0.00", "O 0.00 1.19 0.85 0.00", "O 0.00 -0.87 -1.20 0.00", "O 1.99 1.09 -1.09 0.00", "O -1.99 1.09 -1.09 0.00", "O 0.00 -3.10 1.00 0.78", "O 0.00 3.10 -1.11 0.00", "O 0.00 1.11 -3.12 0.00", "O 0.00 -1.02 3.23 0.04", "O -2.23 -1.01 0.99 0.03", "O 2.23 -1.01 0.99 0.03", "Mg 2.04 -1.01 3.05 0.00", "Mg -2.05 -1.01 3.05 0.00", "Mg 0.00 1.03 3.11 0.00"]}, "spin_on_all_atoms_by_element": {"HSE06": {"Mg": -0.02, "O": 1.02, "Ti": 0.0}, "DD-PBE0": {"Mg": -0.01, "O": 1.01, "Ti": 0.0}, "r²SCAN": {"Mg": -0.02, "O": 1.02, "Ti": 0.0}, "PBEsol": {"Mg": -0.01, "O": 1.01, "Ti": 0.0}}, "isotopes": {"⁴⁷Ti": {"I": "5/2", "γ/2π_MHz/T": -2.404, "Q_barn": 0.302, "natural_abundance_percent": 7.44, "tests_on_radicals": {"with pure d spin": {"all_electron_a_in_HSE06_MHz": 54.8, "VASP's_error_percent": {"HSE06": 21, "r²SCAN": -7}}, "with s-like spin": {"all_electron_a_in_HSE06_MHz": -40.1, "VASP's_error_percent": {"HSE06": -18, "r²SCAN": 28, "PBEsol": -20}}, "VASP's_error_in_b_in_HSE06_percent": 6}}, "¹⁷O": {"I": "5/2", "γ/2π_MHz/T": -5.774, "Q_barn": -0.0256, "natural_abundance_percent": 0.038, "tests_on_radicals": {"with s-like spin": {"all_electron_a_in_HSE06_MHz": -275, "VASP's_error_percent": {"HSE06": 3, "r²SCAN": 15, "PBEsol": 6}}, "with pure p spin": {"all_electron_a_in_HSE06_MHz": -58.8, "VASP's_error_percent": {"HSE06": 5, "r²SCAN": 69, "PBEsol": 19}}, "VASP's_error_in_b_in_HSE06_percent": 2}}, "²⁵Mg": {"I": "5/2", "γ/2π_MHz/T": -2.608, "Q_barn": 0.199, "natural_abundance_percent": 10.0, "tests_on_radicals": {"with s-like spin": {"all_electron_a_in_HSE06_MHz": -177, "VASP's_error_percent": {"HSE06": 0, "r²SCAN": -6, "PBEsol": 0}}, "VASP's_error_in_b_in_HSE06_percent": 1}}}, "about_the_shells": "No symmetry was imposed on the runs. The approximate point group has those of the crystal's operations that keep the nearby atoms within 0.07 Å (0.2 Å in a flexible network, if its bonds match), and the main spins and their couplings within 15%, in HSE06 or on a mesh if one was run. Spins and tensors are averaged over it, since the supercell and its k-point often have less symmetry than the defect. Where they split like nuclei by more than that, the group found is too low. A shell is the nuclei of one element that lie about as far from the defect's middle and whose principal values match within about 5% of the largest, by symmetry or by chance. Its values are their mean, and its place, neighbours and axis are those of one of them. Only the defect's own atoms, those with the most spin and the most strongly coupled are given, and none that lies nearly as close to the defect's image in the next cell. The values are for one frozen structure, whose spin can be gathered on fewer atoms than ESR finds. A real centre that hops or tunnels between like distortions shows their average, and one on another of the host's sites may differ.", "approximate_point_group": "Cs", "shells": [{"nucleus": "⁴⁷Ti", "count": 1, "role": "the defect's own", "place_Å": "0.00 1.01 -1.01", "from_the_nearest_atom_with_the_most_spin_Å": 4.57, "neighbours": "6 O at 1.87 to 2.11 Å", "spin_on_each_atom": {"HSE06": -0.001, "DD-PBE0": 0.0, "r²SCAN": -0.001, "PBEsol": -0.001}, "spin_in_its_sphere_in_HSE06": {"d": -0.001}, "isotropic_a_MHz": {"HSE06": -0.02, "DD-PBE0": -0.01, "r²SCAN": 0.01, "PBEsol": 0.01}, "core's_part_of_a_in_HSE06_MHz": -0.04, "axial_b_MHz": {"HSE06": -0.04, "DD-PBE0": -0.04, "r²SCAN": -0.04, "PBEsol": -0.04}, "principal_values_in_HSE06_MHz": [-0.1, 0.02, 0.01], "quadrupole_coupling_eQVzz/h_MHz": {"HSE06": -15.5, "DD-PBE0": -15.4, "r²SCAN": -15.5, "PBEsol": -16.1}, "η_in_HSE06": 0.21}, {"nucleus": "¹⁷O", "count": 1, "role": "the one with the most spin in HSE06", "place_Å": "0.00 -3.10 1.00", "neighbours": "5 Mg at 2.12 to 2.23 Å", "spin_on_each_atom": {"HSE06": 0.777, "DD-PBE0": 0.847, "r²SCAN": 0.595, "PBEsol": 0.458}, "spin_in_its_sphere_in_HSE06": {"s": 0.012, "p": 0.619}, "isotropic_a_MHz": {"HSE06": -46.5, "DD-PBE0": -52.9, "r²SCAN": -74.6, "PBEsol": -22.4}, "core's_part_of_a_in_HSE06_MHz": 96.8, "axial_b_MHz": {"HSE06": -115, "DD-PBE0": -124, "r²SCAN": -89.2, "PBEsol": -66.9}, "principal_values_in_HSE06_MHz": [-277, 68.7, 68.6], "axis_of_b_in_HSE06": "0.00 1.00 0.09", "quadrupole_coupling_eQVzz/h_MHz": {"HSE06": -14.5, "DD-PBE0": -15.8, "r²SCAN": -10.8, "PBEsol": -7.76}, "η_in_HSE06": 0.01}, {"nucleus": "¹⁷O", "count": 1, "place_Å": "0.00 -1.02 3.23", "from_the_nearest_atom_with_the_most_spin_Å": 3.05, "neighbours": "5 Mg at 2.01 to 2.05 Å", "spin_on_each_atom": {"HSE06": 0.038, "DD-PBE0": 0.025, "r²SCAN": 0.063, "PBEsol": 0.068}, "spin_in_its_sphere_in_HSE06": {"s": 0.001, "p": 0.034}, "isotropic_a_MHz": {"HSE06": -3.8, "DD-PBE0": -3.89, "r²SCAN": -6.81, "PBEsol": -2.37}, "core's_part_of_a_in_HSE06_MHz": 5.4, "axial_b_MHz": {"HSE06": -6.61, "DD-PBE0": -4.67, "r²SCAN": -10.1, "PBEsol": -10.3}, "principal_values_in_HSE06_MHz": [-17.0, 2.81, 2.81], "axis_of_b_in_HSE06": "0.00 0.55 0.84", "quadrupole_coupling_eQVzz/h_MHz": {"HSE06": 0.96, "DD-PBE0": 1.02, "r²SCAN": 0.88, "PBEsol": 0.96}, "η_in_HSE06": 0.83}, {"nucleus": "¹⁷O", "count": 1, "place_Å": "0.00 -5.18 -1.06", "from_the_nearest_atom_with_the_most_spin_Å": 2.93, "neighbours": "6 Mg at 2.08 to 2.14 Å", "spin_on_each_atom": {"HSE06": 0.035, "DD-PBE0": 0.028, "r²SCAN": 0.044, "PBEsol": 0.048}, "spin_in_its_sphere_in_HSE06": {"s": 0.001, "p": 0.031}, "isotropic_a_MHz": {"HSE06": -2.84, "DD-PBE0": -3.38, "r²SCAN": -5.1, "PBEsol": -1.73}, "core's_part_of_a_in_HSE06_MHz": 5.07, "axial_b_MHz": {"HSE06": -6.23, "DD-PBE0": -5.21, "r²SCAN": -7.5, "PBEsol": -7.66}, "principal_values_in_HSE06_MHz": [-15.3, 3.41, 3.38], "axis_of_b_in_HSE06": "0.00 0.71 0.70", "quadrupole_coupling_eQVzz/h_MHz": {"HSE06": -0.87, "DD-PBE0": -0.79, "r²SCAN": -0.92, "PBEsol": -0.88}, "η_in_HSE06": 0.49}, {"nucleus": "¹⁷O", "count": 2, "place_Å": "-2.23 -1.01 0.99", "from_the_nearest_atom_with_the_most_spin_Å": 3.06, "neighbours": "5 Mg at 2.01 to 2.07 Å", "spin_on_each_atom": {"HSE06": 0.033, "DD-PBE0": 0.021, "r²SCAN": 0.058, "PBEsol": 0.064}, "spin_in_its_sphere_in_HSE06": {"s": 0.001, "p": 0.029}, "isotropic_a_MHz": {"HSE06": -3.75, "DD-PBE0": -3.6, "r²SCAN": -6.97, "PBEsol": -2.56}, "core's_part_of_a_in_HSE06_MHz": 4.66, "axial_b_MHz": {"HSE06": -5.73, "DD-PBE0": -4.03, "r²SCAN": -9.36, "PBEsol": -9.71}, "principal_values_in_HSE06_MHz": [-15.2, 1.99, 1.97], "axis_of_b_in_HSE06": "0.85 -0.52 -0.06", "quadrupole_coupling_eQVzz/h_MHz": {"HSE06": 1.09, "DD-PBE0": 1.16, "r²SCAN": 0.95, "PBEsol": 1.03}, "η_in_HSE06": 0.47}, {"nucleus": "¹⁷O", "count": 2, "place_Å": "-2.08 -5.19 1.01", "from_the_nearest_atom_with_the_most_spin_Å": 2.94, "neighbours": "6 Mg at 2.08 to 2.14 Å", "spin_on_each_atom": {"HSE06": 0.027, "DD-PBE0": 0.022, "r²SCAN": 0.034, "PBEsol": 0.037}, "spin_in_its_sphere_in_HSE06": {"s": 0.001, "p": 0.025}, "isotropic_a_MHz": {"HSE06": -2.11, "DD-PBE0": -2.52, "r²SCAN": -3.74, "PBEsol": -1.15}, "core's_part_of_a_in_HSE06_MHz": 3.98, "axial_b_MHz": {"HSE06": -4.98, "DD-PBE0": -4.2, "r²SCAN": -5.86, "PBEsol": -6.0}, "principal_values_in_HSE06_MHz": [-12.1, 2.88, 2.85], "axis_of_b_in_HSE06": "0.68 0.73 0.03", "quadrupole_coupling_eQVzz/h_MHz": {"HSE06": -0.72, "DD-PBE0": -0.67, "r²SCAN": -0.73, "PBEsol": -0.72}, "η_in_HSE06": 0.56}, {"nucleus": "¹⁷O", "count": 1, "place_Å": "-0.01 -5.20 3.09", "from_the_nearest_atom_with_the_most_spin_Å": 2.96, "neighbours": "6 Mg at 2.08 to 2.15 Å", "spin_on_each_atom": {"HSE06": 0.02, "DD-PBE0": 0.016, "r²SCAN": 0.024, "PBEsol": 0.026}, "spin_in_its_sphere_in_HSE06": {"p": 0.018}, "isotropic_a_MHz": {"HSE06": -1.25, "DD-PBE0": -1.57, "r²SCAN": -2.27, "PBEsol": -0.52}, "core's_part_of_a_in_HSE06_MHz": 2.89, "axial_b_MHz": {"HSE06": -3.71, "DD-PBE0": -3.19, "r²SCAN": -4.2, "PBEsol": -4.33}, "principal_values_in_HSE06_MHz": [-8.67, 2.47, 2.44], "axis_of_b_in_HSE06": "0.00 0.74 -0.67", "quadrupole_coupling_eQVzz/h_MHz": {"HSE06": -0.59, "DD-PBE0": -0.57, "r²SCAN": -0.57, "PBEsol": -0.6}, "η_in_HSE06": 0.63}, {"nucleus": "²⁵Mg", "count": 1, "place_Å": "0.00 -5.33 1.02", "from_the_nearest_atom_with_the_most_spin_Å": 2.23, "neighbours": "6 O at 2.01 to 2.23 Å", "spin_on_each_atom": {"HSE06": 0.007, "DD-PBE0": 0.01, "r²SCAN": 0.005, "PBEsol": 0.005}, "spin_in_its_sphere_in_HSE06": {"s": -0.002, "p": 0.001, "d": 0.002}, "isotropic_a_MHz": {"HSE06": 5.6, "DD-PBE0": 5.12, "r²SCAN": 4.29, "PBEsol": 2.73}, "axial_b_MHz": {"HSE06": -0.79, "DD-PBE0": -0.92, "r²SCAN": -0.59, "PBEsol": -0.47}, "principal_values_in_HSE06_MHz": [6.4, 6.4, 4.02], "axis_of_b_in_HSE06": "0.00 1.00 0.02", "quadrupole_coupling_eQVzz/h_MHz": {"HSE06": 5.86, "DD-PBE0": 6.73, "r²SCAN": 3.95, "PBEsol": 2.45}, "η_in_HSE06": 0.01}], "agreement_between_methods": {"about": "Each is against HSE06. The overlap is 1 − Σ|s − s′|/Σ(|s| + |s′|) over all atoms, and is 1 where their spins are the same. The counts and the mean are over the shells above that have a principal value of 5 MHz or more in HSE06, and the mean is of the changes' sizes, in the principal value whose axis lies nearest to that of HSE06's largest.", "DD-PBE0": {"overlap_of_the_atoms'_spins": 0.93, "shells_with_the_same_sign_of_a": "7 of 7", "same_strongest_shell": true, "mean_change_in_the_largest_principal_value_percent": 13}, "r²SCAN": {"overlap_of_the_atoms'_spins": 0.82, "shells_with_the_same_sign_of_a": "7 of 7", "same_strongest_shell": true, "mean_change_in_the_largest_principal_value_percent": 35}, "PBEsol": {"overlap_of_the_atoms'_spins": 0.69, "shells_with_the_same_sign_of_a": "7 of 7", "same_strongest_shell": true, "mean_change_in_the_largest_principal_value_percent": 28}}, "host_crystal": {"space_group": "Fm-3m", "primitive_cell_Å": ["2.1019 -2.1019 0.0000", "-2.1019 0.0000 -2.1019", "2.1019 2.1019 0.0000"], "supercell_matrix": [[1, 4, 5], [-1, -2, 3], [3, -2, -1]], "nearest_image_Å": 12.6}, "run_times": ["a rough start in PBEsol or PBEsol+U, an HSE06 relaxation, and the couplings in HSE06 and then in the three other methods, in VASP (159 atoms): 3,531 s on 16 vCPUs (Intel Xeon)."]}